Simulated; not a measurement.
{"property": "adsorption energy beyond DFT", "adsorbate": "TiCl4", "adsorbate_name": "titanium tetrachloride", "adsorbate_formula": "Cl4Ti", "surface": "a free monolayer of h-BN", "series": ["Adsorption of compounds of Ti on a free monolayer of h-BN, changing the ligands", "Adsorption of the compounds MCl4 on a free monolayer of h-BN, changing the central atom M", "Adsorption of TiCl4 on layered materials, changing the material"], "definition": "The energy of the slab with one adsorbate, less those of the relaxed clean slab and the free adsorbate, so that a negative one means binding. It has no zero-point, thermal or spin–orbit term.", "slab": "The sheet has the bulk crystal's lattice, and one atom is held so that it can't drift. Its cell has 25 B and 25 N, and one adsorbate on one side, which is 0.74 per nm².", "structures": "A value beyond DFT is from single points on r²SCAN+rVV10's lattice and structures, and not at its own minimum. The structure with the adsorbate is the lowest found in which it stays whole, from poses that learned potentials proposed. No atom of it is within bonding distance of the surface, and it has no ordinary hydrogen bond.", "methods": {"RPA": "Exact exchange and the RPA's correlation on PBEsol's orbitals, with PAW, cutoffs of 570 eV for the orbitals and 200 eV for the response, and the DFT code's own corrections for that cutoff and for the mesh. It takes the whole slab, without spin, in a cell 18 Å high, with the Γ point, and the free adsorbate in a box. rSE adds renormalised single excitations.", "CCSD(T)-corrected": "The slab's value in RPA+rSE, plus CCSD(T)'s less RPA+rSE's on the slab's atoms that lie round the adsorbate, which are cut alike from the clean slab. With H on their 12 cut bonds they make the cluster H12B9N9. CCSD(T) is MP2, extrapolated from triple- and quadruple-zeta sets with half of the counterpoise correction, plus its difference from MP2 in the smaller set, with frozen cores, frozen natural orbitals and a tolerance of 1 meV. The sets are correlation-consistent, with diffuse functions on Cl and N, and core–valence ones on Ti. The cluster's RPA is extrapolated like its MP2, and its functionals take the larger set.", "the functionals": "Plane-wave PAW DFT, with a dipole correction and Gaussian smearing of 0.01 eV, extrapolated to none. r²SCAN+rVV10 relaxed the slabs at a cutoff of 570 eV with the Γ point. rev-vdW-DF2, RPBE-D3, HSE06-D3 and ωB97M-V are self-consistent single points on those structures, at 510 eV (570 for ωB97M-V). D3 is the dftd3 library's, with zero damping for RPBE and Becke–Johnson damping for HSE06. The free adsorbate is in a box, at Γ. The DFT code's cutoffs are the middle of a smooth edge, and its single points have its search for lower electronic states. The slab's runs have no spin, and that with the adsorbate was tested for a magnetic state."}, "known_errors": {"beyond DFT": "This sort of face and adsorbate is unchecked against measurements. In tests of convergence alone, a finer mesh or a higher response cutoff moved the RPA by 0.01 eV (1%) on average. A larger cluster moved the corrected value by 0.01 eV (1%). It also keeps the difference between RPA+rSE in plane waves and in Gaussians, which was 0.02 eV (2%) on average and 0.09 eV at most.", "the functionals": "Against 9 measured energies of hydrocarbons, N₂ and CO on graphite or graphene, r²SCAN+rVV10 passed our check. It missed them by 0.01 eV on average (3% of their mean), and changes between like cases by 0.02 eV (7%). The other methods' errors in the energies were 6% in rev-vdW-DF2 and 6% in RPBE-D3. None of those adsorbates had Cl or Ti, so this case counts as unchecked. In 76 adsorptions of molecules on silicon and, less often, its oxide and nitride, mostly weak ones, the mean differences from our values corrected to CCSD(T) were 8% (0.05 eV) for r²SCAN+rVV10, 10% for rev-vdW-DF2, 12% for ωB97M-V, 15% for RPBE-D3 and 17% for HSE06-D3. In 70 random cases, two searches that were at least as thorough as this one differed by over 0.05 eV in five (by up to 1.2 eV, or about 50%), and in a sixth only one of them found a minimum with the molecule whole. So a lower structure is missed in a few per cent or more. In 25 cases, 1.3 to 2 times the area moved the energy by 0.02 eV on average (1%), and 0.19 at most. In 27 cases on nine crystalline faces, a slab half as thick again moved it by 0.01 eV on average (1%) and 0.08 at most, but on rutile TiO₂(110) the thickness moved it by up to 0.3 eV (12%)."}, "adsorption_energy_eV": {"CCSD(T)-corrected": -0.38, "RPA+rSE": -0.4, "RPA": -0.33, "r²SCAN+rVV10": -0.39, "rev-vdW-DF2": -0.36, "RPBE-D3": -0.38, "HSE06-D3": -0.49, "ωB97M-V": -0.45}, "agreement": "All the methods agree on the sign.", "by_how_much_each_binds_more_than_that_CCSD(T)_value_percent": {"RPA+rSE": 5, "RPA": -13, "r²SCAN+rVV10": 3, "rev-vdW-DF2": -5, "RPBE-D3": 0, "HSE06-D3": 29, "ωB97M-V": 18}, "parts_of_RPA+rSE_eV": {"without_correlation": 0.34, "RPA_correlation": -0.67, "single_excitations": -0.07}, "the_cluster": {"adsorption_energy_on_it_alone_eV": {"r²SCAN+rVV10": -0.27, "ωB97M-V": -0.3, "Hartree–Fock": 0.27, "MP2": -0.34, "RPA": -0.21, "RPA+rSE": -0.29, "CCSD(T)": -0.27}, "the_slab's_CCSD(T)_value_with_r²SCAN+rVV10_in_place_of_RPA+rSE_eV": -0.39, "whole_counterpoise_correction_of_extrapolated_MP2_eV": 0.006, "largest_T1_diagnostic": 0.027, "structure": {"about": "In Å, with z along the outward normal. The cluster's last 12 H are its caps.", "adsorbate": ["Ti 0.00 0.00 0.00", "Cl 0.03 2.05 -0.71", "Cl 0.00 0.01 2.17", "Cl 1.77 -1.05 -0.69", "Cl -1.79 -1.01 -0.70"], "cluster": ["B 2.44 -1.49 -4.03", "B 1.19 0.68 -4.04", "B -0.06 2.84 -4.04", "B 3.69 0.68 -4.03", "B 2.44 2.84 -4.04", "B -2.56 -1.49 -4.04", "B -3.81 0.68 -4.04", "B -0.06 -1.49 -4.04", "B -1.31 0.68 -4.04", "N 3.69 -2.21 -4.01", "N 2.44 -0.04 -4.04", "N 1.19 2.12 -4.05", "N 3.69 2.12 -4.03", "N -1.31 -2.21 -4.05", "N -2.56 -0.04 -4.05", "N 1.19 -2.21 -4.04", "N -0.06 -0.04 -4.03", "N -1.31 2.12 -4.05", "H -0.06 4.03 -4.03", "H 4.72 0.08 -4.02", "H 2.44 4.03 -4.03", "H -3.59 -2.08 -4.03", "H -4.84 0.08 -4.03", "H -3.81 1.87 -4.03", "H 3.69 -3.22 -4.01", "H 4.56 -1.71 -4.01", "H 4.56 2.63 -4.03", "H -1.31 -3.22 -4.04", "H 1.19 -3.22 -4.03", "H -2.19 2.63 -4.04"]}}, "run_times": ["r²SCAN+rVV10 and ωB97M-V on capped clusters or the free adsorbate, in a quadruple-zeta basis, in the DFT code (35 atoms): 12 s on one H200.", "r²SCAN+rVV10 and ωB97M-V on capped clusters or the free adsorbate, in a quadruple-zeta basis, in the DFT code (5 atoms): 7 s on 16 vCPUs (AMD EPYC).", "MP2 on capped clusters or the adsorbate, in triple- and quadruple-zeta bases, in the DFT code (35 atoms): 102 s on one H200.", "MP2 on capped clusters or the adsorbate, in triple- and quadruple-zeta bases, in the DFT code (5 atoms): 7 s on 16 vCPUs (AMD EPYC).", "the RPA on PBEsol's orbitals, for capped clusters or the adsorbate, in triple- and quadruple-zeta bases, in the DFT code (35 atoms): 87 s on one H200.", "the RPA on PBEsol's orbitals, for capped clusters or the adsorbate, in triple- and quadruple-zeta bases, in the DFT code (5 atoms): 9 s on 16 vCPUs (AMD EPYC).", "CCSD(T) on capped clusters or the free adsorbate, in a triple-zeta basis, in the DFT code (35 atoms): 32 s on one H200.", "CCSD(T) on capped clusters or the free adsorbate, in a triple-zeta basis, in the DFT code (5 atoms): 14 s on 16 vCPUs (AMD EPYC).", "the RPA on PBEsol's orbitals, in the DFT code, 2 runs (50 to 55 atoms): 23 to 26 s each on one H200.", "the RPA on PBEsol's orbitals, for the free adsorbate, in the DFT code (5 atoms): 21 s on one H200."]}